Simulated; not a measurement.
{"fragment": "N2O", "formula": "N2O", "covered_by": "CO*, 8 in the cell, or 7.9 a nm²", "face": "Ru(0001)", "about": "Part of a network of reactions for the thermal atomic layer deposition of Ru on itself. The slab was cut from the crystal at rev-vdW-DF2's lattice (a = 2.711, c = 4.276 Å), and is 6.4 Å thick, with its lowest 50% of atoms held. In rev-vdW-DF2's tests of this slab with Cl, CO and an adatom, a finer k-mesh than the energies' moved an energy of adsorption by up to 0.01 eV (0.5%), a wider cell (where the site was the same) by 0.01 eV (0.6%), and more held layers by 0.07 eV (3.3%), where the percentages are of those energies' mean size.", "method": "Plane-wave PAW DFT in our DFT code. rev-vdW-DF2 made the structures and vibrations, from starts that learned potentials proposed, and r²SCAN+rVV10, optB88-vdW and RPBE are single points on those structures. optB88-vdW is close kin to rev-vdW-DF2, so their agreement shows little. RPBE has no dispersion, so it binds large fragments too weakly, to the slab and to each other. A star marks what is adsorbed. Energies are electronic, with no zero-point energy unless they say so. PET-MAD ran with D3 dispersion. The slab is Ru64, with its lowest 32 atoms held, in a cell of 1.02 nm² by 25 Å, with a dipole correction. Its k-mesh is 2×2 shifted for structures and 3×3 shifted for energies, which are extrapolated from a Gaussian smearing of 0.2 eV. Each energy had a search for lower electronic states. rev-vdW-DF2's also tested for a magnet, and the other methods have spin only where it found one. In a bond or a structure the slab's atoms are marked (s) and the layer's (l), and z is from the slab's highest atom under the layer alone. Atoms count as bonded within 1.22 times the sum of their covalent radii plus 0.1 Å, and hollows of different stacking aren't told apart. Wavenumbers are with the slab held still, so by the reduced mass the stretch of a bond to one of its atoms is too low, by up to about half where that atom is much the lighter. The layer is held still too, so the stretch of a heavy atom's bond to one of its light atoms can be several times too low. The layer's copies are spectators, and whatever the equation names is added to them. Every structure has that same count, which stay whole on the slab but are arranged anew, and its energy is taken against the layer alone, as its own search arranged it, which needn't be the lowest way. What is added can squeeze the spectators into the rest of a small cell, which can cost more than on a wide face at this coverage. Only a metal atom that is added, bare or in a complex, may bond to spectators, and not if one of its ligands is their like. Any other bond to one counts as another species, and so as another step. Whether such a layer would form, or last at a process's temperature, isn't tested here.", "the_layer_alone_in_rev-vdW-DF2": {"copies_by_their_bonds": {"C to 1 Ru": 8}}, "known_errors": ["Against 9 binding energies of H, O and small molecules on Ru, Rh and Ir, derived from measurements, the mean absolute error was 0.33 eV (29% of the mean size) in rev-vdW-DF2, 0.49 (43%) in r²SCAN+rVV10, 0.33 (29%) in optB88-vdW and 0.29 (25%) in RPBE. In rev-vdW-DF2, all of them were too strong. RPBE's error is mostly that of NH₃ and two alkanes, which it binds too weakly or not at all. In rev-vdW-DF2, 7 differences between them of over 0.2 eV (0.61 on average) were 25% off, and 100% had the right sign. So rev-vdW-DF2 missed our pass mark (0.2 eV and 25%, with differences under 50% off and 85% right in sign). Trends between faces are barely tested. No measured case had a halogen, a precursor or a large ligand, or was on Mo or a compound.", "That check is of clean faces. Among spectators only two values were checked, water's binding among O on Ru and CO's barrier to burning among O on Rh (with 0.44 of a layer, against the measured 0.5), and the mean absolute error was 0.18 eV (20% of the mean size) in rev-vdW-DF2, 0.33 (37%) in r²SCAN+rVV10, 0.18 (21%) in optB88-vdW and 0.27 (30%) in RPBE. These are too few for a pass.", "A lower arrangement may exist. A fragment that is no step's reactant has seldom had such a start.", "Of 161 random states and tops on covered faces, a search twice as long from another seed found one lower by over 0.1 eV for 29 (18%), by 1.12 eV at most, and only a higher one for 25. It found one for 1 of the 2 that had none.", "In 14 random cases with no spin in the narrower cells, VASP's r²SCAN+rVV10 gave the saddles' heights over their two ends within 0.008 eV of this program's on average (1.0% of their mean size), and 0.04 eV at worst."], "search": "The learned potential PET-MAD relaxed 56 starts, and then 48 changes to the lowest. The starts brought the free molecule down onto the layer or into a hole in it, or took its poses from the clean face, so a lower form may lie behind a barrier. Another learned potential relaxed the lowest again. DFT relaxed 6 of the proposed structures.", "reaction": "N2O(g) → N2O*", "its_energy_eV": {"covered": {"rev-vdW-DF2": -0.89, "r²SCAN+rVV10": -1.08, "optB88-vdW": -0.78, "RPBE": 0.69, "range": "1.77 eV, 206% of their mean size (0.30 eV without RPBE)", "signs": "differ, but only by RPBE's"}, "clean": {"rev-vdW-DF2": -1.25, "r²SCAN+rVV10": -1.47, "optB88-vdW": -1.22, "RPBE": -0.2}}, "rise_from_the_clean_face_eV": {"rev-vdW-DF2": 0.36, "r²SCAN+rVV10": 0.39, "optB88-vdW": 0.43, "RPBE": 0.89, "range": "0.53 eV, 102% of their mean size (0.07 eV without RPBE)", "signs": "agree"}, "entrance": "PET-MAD pressed the molecule through the layer onto the slab and lifted it off in several ways, and DFT relaxed only the highest point of the lowest one or two, with the height of its centre held and springs that keep its bonds from stretching far, which can raise it. A point whose layer then moved by over 0.8 Å is passed over, so the easiest way in may be lower. It lay 5.0 Å from the slab, and at -0.13 eV against the free molecule in rev-vdW-DF2. So no clear barrier over the gas was seen, but the potential may hide one further in.", "in_rev-vdW-DF2": {"bonded": "N to 3 Ru; N to 1 Ru; O to 1 Ru", "bonded_on_the_clean_face": "N to 3 Ru; N to 1 Ru; O to 1 Ru", "bonds_to_the_slab_Å": {"N1–Ru(s)": [1.99, 2.09, 2.13], "N2–Ru(s)": [2.16], "O3–Ru(s)": [2.07]}, "own_bonds_Å": {"N1–N2": 1.36, "N2–O3": 1.36}, "bader_charge_e": -1.09, "bader_charges_e": {"N1": -0.59, "N2": 0.06, "O3": -0.56}, "work_function_eV": {"the_layer_alone": 6.34, "with_it": 6.52}, "wavenumbers_cm-1": "167 204 295 348 432 467 679 736 880", "to_the_nearest_spectators_Å": ["N1–C(l) 2.97", "N2–C(l) 3.06", "O3–C(l) 3.13"], "structure_Å": "N1 0.00 0.00 1.21; N2 -0.35 1.13 1.89; O3 -1.70 1.33 1.89; Ru(s) -1.18 -0.87 -0.14; Ru(s) 1.53 -0.80 -0.04; Ru(s) 0.22 1.57 -0.15; Ru(s) -2.44 1.52 -0.04; C(l) 0.37 -2.87 1.86; C(l) 2.69 1.47 1.85; C(l) -3.39 3.95 1.83"}, "doubts": ["Some of these results are doubtful; see the notes after them."], "notes_on_the_results": {"doubts": ["In rev-vdW-DF2 2 of 5 starts of N2O* on the clean face didn't stay as they were. The lowest of those became N2* + O*, 2.79 eV below the given state, which may be short-lived."]}, "run_times": ["a search for a fragment's layers with the learned potential PET-MAD (104 atoms): 2,716 s on 16 vCPUs (AMD EPYC).", "anneals by molecular dynamics, and relaxations with a learned potential, and not DFT (80 atoms): 136 s on one shared H100.", "relaxations with a learned potential, and not DFT, 2 runs (80 to 83 atoms): 2 to 3 s each on one shared H100.", "rev-vdW-DF2 relaxation of a slab in our DFT code, 10 runs (80 to 83 atoms): 74 to 704 s each on 16 vCPUs (AMD EPYC, Intel Xeon).", "rev-vdW-DF2 single point on a slab in our DFT code, with a search for lower electronic states, 5 runs (80 to 83 atoms): 51 to 1,381 s each on 16 vCPUs (AMD EPYC, Intel Xeon).", "a search for a fragment's poses with the learned potential PET-MAD (67 atoms): 562 s on 16 vCPUs (AMD EPYC).", "a search for a fragment's poses among spectators with the learned potential PET-MAD (83 atoms): 695 s on 16 vCPUs (AMD EPYC).", "r²SCAN+rVV10 single point on a slab in our DFT code, with a search for lower electronic states, 3 runs (80 to 83 atoms): 245 to 601 s each on 16 vCPUs (AMD EPYC, Intel Xeon).", "optB88-vdW single point on a slab in our DFT code, with a search for lower electronic states, 3 runs (80 to 83 atoms): 54 to 64 s each on 16 vCPUs (AMD EPYC).", "RPBE single point on a slab in our DFT code, with a search for lower electronic states, 3 runs (80 to 83 atoms): 66 to 159 s each on 16 vCPUs (AMD EPYC, Intel Xeon).", "rev-vdW-DF2 force constants of an adsorbate by finite differences in our DFT code (83 atoms): 556 s on 16 vCPUs (AMD EPYC).", "rev-vdW-DF2 relaxation with a molecule's height held in our DFT code, with the learned potential PET-MAD choosing the steps, 2 runs (83 atoms): 102 to 191 s each on 16 vCPUs (Intel Xeon)."]}